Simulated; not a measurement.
{"formula": "Be2B", "space_group": "Fm-3m", "property": "relaxed structure and ground state", "method": {"name": "LAK", "program": "VASP 6.6.1", "in_general": "The crystal is relaxed with density functional theory in VASP, a plane-wave PAW code, using LAK, a meta-GGA functional, with spin. DFT starts from a learned potential's guess (PET-MAD or PET-OMat) where that lies near the starting structure, and from the starting structure too where the guess goes far. A few collinear magnetic orders are tried wherever a moment survives, and the relaxation keeps the starting symmetry unless such an order lowers it. All this is at 0 K, for perfectly ordered crystals, without zero-point energy, spin–orbit coupling, a Hubbard U or long-range dispersion forces. VASP gives the energies, forces and stresses, and our own optimiser moves the atoms and the cell, with the stress corrected for the finite cutoff."}, "structure": {"cell": {"a": 4.571}, "sites": [["Be", "8c", 0.25, 0.25, 0.25], ["B", "4a", 0, 0, 0]], "relaxed_in": "LAK", "starting_structure": "a measured one from the Crystallography Open Database", "before_relaxation": {"space_group": "Fm-3m", "cell": {"a": 4.67}, "sites": [["Be", "8c", 0.25, 0.25, 0.25], ["B", "4a", 0, 0, 0]]}}, "values": {"volume_Å3_per_atom": 7.96, "density_g_per_cm3": 2.01, "formation_energy_eV_per_atom": 0.091, "band_gap_eV": 0.0, "magnetic_order": "none"}, "measured": ["Measured at an unlisted temperature: a = 4.670 Å (Wyckoff, Crystal Structures, volume 1, 1963; COD 9009052). The relaxed volume is 6.2% smaller."], "notes_on_the_results": {"notes": ["Relaxed Be₂B: space group Fm-3m, 3 atoms in the primitive cell, 7.96 Å³ per atom, 2.01 g/cm³", "Neighbours: Be has 4 B at 1.98 Å and 6 Be at 2.29 Å [BeB₄ tetrahedron]. B has 8 Be at 1.98 Å [BBe₈ cube].", "Formation energy: 0.091 eV per atom, from hcp Be (space group P6_3/mmc) and α-rhombohedral B (space group R-3m).", "Magnetism: no moments survive from a start with parallel spins. The first, coarse run had moments, which died in the relaxation.", "Band gap (LAK): none, so it is a metal. The density of states at the Fermi level, averaged over about 0.1 eV, is 0.23 per eV per atom."]}, "run_times": {"this_calculation": ["VASP, LAK single point (3 atoms, 6×6×6 k-mesh, spin-polarised, light settings): 5 s on 4 vCPUs (AMD EPYC).", "The learned potential PET-OMat, finite-difference Hessian to precondition DFT's relaxation, 3 runs (3 atoms): 8 to 11 s each on 4 vCPUs (AMD EPYC), summing to 28 s.", "VASP, LAK relaxation, 3 runs (3 atoms, 3 steps): from 12 s (9×9×9 k-mesh, spin-polarised) to 18 s (17×17×17 k-mesh) on 4 vCPUs (AMD EPYC), summing to 43 s.", "VASP, LAK single point with band energies (3 atoms, 12×12×12 k-mesh, bands at 145 k-points): 11 s on 4 vCPUs (AMD EPYC).", "Together these used 5.8 vCPU-minutes."]}}